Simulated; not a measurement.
{"formula": "W11MoO36", "space_group": "Pmmm", "property": "lattice thermal conductivity", "of": {"temperature_K": 300}, "method": {"name": "harmonic phonons by finite displacements in r²SCAN", "program": "Our DFT code for the forces and phonopy 4.13 for the interpolation, with our own scripts for the force constants and sums", "known_error": "In our tests of r²SCAN, 11 of 136 crystals with a measured structure had an imaginary mode, and in 7 crystals whose lowest mode was at 20i to 73i cm⁻¹, VASP's lay within 9 cm⁻¹ of it."}, "notes": ["The values leave out spin–orbit coupling."], "values": {"conductivity_W_per_m_K": null}, "structure": {"cell": {"a": 3.796, "b": 7.382, "c": 25.565}, "sites": [["W", "1a", 0, 0, 0], ["W", "2r", 0, 0.5, 0.2501], ["W", "4u", 0, 0.2501, 0.3751], ["W", "4u", 0, 0.25, 0.125], ["Mo", "1c", 0, 0, 0.5], ["O", "1b", 0.5, 0, 0], ["O", "1d", 0.5, 0, 0.5], ["O", "2q", 0, 0, 0.1429], ["O", "2q", 0, 0, 0.3572], ["O", "2r", 0, 0.5, 0.1071], ["O", "2r", 0, 0.5, 0.3931], ["O", "2t", 0.5, 0.5, 0.2501], ["O", "4u", 0, 0.1779, 0.4464], ["O", "4u", 0, 0.1787, 0.0536], ["O", "4u", 0, 0.3214, 0.1965], ["O", "4u", 0, 0.3212, 0.3036], ["O", "4v", 0.5, 0.2501, 0.3752], ["O", "4v", 0.5, 0.25, 0.125]], "relaxed_in": "r²SCAN", "starting_structure": "a calculated one from the Materials Project"}, "ground_state": {"method": "r²SCAN", "program": "our DFT code", "energy_above_hull_meV_per_atom": 53, "magnetic_order": "none"}, "notes_on_the_results": {"notes": ["No conductivity was calculated, since the Boltzmann equation needs every phonon to be real.", "There are imaginary modes at 8 of the 8 wavevectors that were calculated. The lowest calculated mode is 403i cm⁻¹ at Γ. It has 57% of its kinetic energy on O and 42% on Mo, and moves the atoms mostly along a. O moves furthest. So the crystal would distort at 0 K.", "The remaining notes are on the crystal's structure and ground state.", "At its size, the gap in r²SCAN is typically 20 to 40% too narrow, by our tests, and can be under half the real one."]}, "run_times": {"this_property": ["Our DFT code, r²SCAN single point, 214 runs: from 54 s (48 atoms, 128 k-points) to 4.1 min (96 atoms, 64 k-points) on 16 vCPUs (AMD EPYC), summing to 10 h.", "Our DFT code, r²SCAN DFPT permittivity and Born charges with their ground state (48 atoms, 24 k-points, 100-point k-mesh for the density and further k-points of its own for the field's response): 11 min on 16 vCPUs (AMD EPYC).", "phonopy, phonon spectrum and thermal properties from given force constants (48 atoms): 10 s on 4 vCPUs (AMD EPYC).", "phonopy, phonon density of states from given force constants (48 atoms): 3 s on 4 vCPUs (AMD EPYC).", "Together these used 167 vCPU-hours."]}}